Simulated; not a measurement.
{"formula": "Y3Pd2Ga7", "space_group": "Cmmm", "property": "Bader charges", "method": {"name": "r²SCAN, with Bader's analysis of the density", "program": "our DFT code", "known_error": "In our tests on over 100 crystals, our DFT code's and VASP's mean charges of an element differed by 0.01 e in the median, and by about 0.3 e at most, in perchlorates, where our DFT code's match a calculation with all the electrons."}, "notes": ["Sites are numbered by element in the order of the structure's list, and are given only where an element's atoms differ by 0.05 e or more.", "A Bader charge is not an oxidation state: in a salt it's usually smaller, and in an alloy it also counts how the atoms share the space.", "Our own script averages the atoms' charges, and gives any maximum of the density on a bond between two like atoms of a non-metal or metalloid to those atoms.", "Electrons between the atoms, as in an electride, count as an atom's unless the density has a maximum there."], "structure": {"cell": {"a": 4.182, "b": 26.491, "c": 4.192}, "sites": [["Y", "2a", 0, 0, 0], ["Y", "4j", 0, 0.3174, 0.5], ["Pd", "4i", 0, 0.1319, 0], ["Ga", "2c", 0.5, 0, 0.5], ["Ga", "4i", 0, 0.2249, 0], ["Ga", "4i", 0, 0.4186, 0], ["Ga", "4j", 0, 0.0813, 0.5]], "relaxed_in": "r²SCAN", "starting_structure": "a calculated one from the Alexandria database"}, "values": {"mean_charges_e": {"Y": 1.66, "Pd": -1.25, "Ga": -0.35}, "charges_of_unlike_sites_e": {"Y1": 1.48, "Y2": 1.75, "Ga1": -0.54, "Ga2": -0.76, "Ga3": -0.11, "Ga4": -0.11}, "mean_basin_volumes_Å3": {"Y": 16.1, "Pd": 22.8, "Ga": 19.7}}, "ground_state": {"method": "r²SCAN", "program": "our DFT code", "energy_above_hull_meV_per_atom": 48, "magnetic_order": "none"}, "run_times": {"this_property": ["Our DFT code, r²SCAN single point with Bader charges (12 atoms, 480 k-points): 17 s on 16 vCPUs (Intel Xeon)."]}}